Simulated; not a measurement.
{"material": "amorphous Si₇₁Al₂₀Mg₉ oxide", "family": "silicate glasses and oxynitrides", "design": {"base": "Si", "second": "Al", "second_percent": 20, "third": "Mg", "third_percent": 9, "fourth": null, "fourth_percent": 0, "nitrogen": 0}, "nominal_atomic_percent": {"Al": 7.12, "Mg": 3.2, "O": 64.41, "Si": 25.27}, "method": "One cell of this glass, which learned potentials quenched from the melt and DFT then relaxed. One cell's values scatter about the glass's. Springs kept the hot anions from pairing. So fast a quench leaves more disorder than a real glass has, and the composition may really crystallise or unmix. VASP then calculated the cells in r²SCAN+rVV10 at one k-point, without spin. A cell counts as relaxed if no force is over 0.15 eV/Å. A learned potential proposes how the ions follow a strain or a field, and directions in which it slides are pinned. That can leave one cell's modulus a fifth too high. The moduli are Voigt's averages, an upper bound. Neighbours are counted within 1.32 times the cation's usual distance to its three nearest anions, and their means are over the cations. The mean bond length averages each kind of bond's median. The formation energy is from the elements' crystals and molecules, whose runs had their own cutoff and k-meshes, with no correction. The electrons' responses are plain r²SCAN's. The spectrum is of independent electrons on a finer mesh, with the empty bands raised by HSE06's shift. Tauc's line is fitted where α is 30,000 to 200,000 per cm, and no gap is given where it ends well below the cells' lowest transitions. The index is at 633 nm, from ε∞ in a finite field, with that spectrum's dispersion.", "check_against_measurements": {"summary": "Against measurements on dense films and bulk glasses of oxides and oxynitrides, this method's mean error, and its root-mean-square error in a change, were: density 1% low and 5% (45 cases); Young's modulus 18% low and 21% (29 cases); index 1% high and 3% (34 cases); dielectric constant κ 3% low and 37% (76 cases); Tauc gap 13% low and 23% (31 cases, and 1 with no value). Over amorphous materials of all sorts, they were 1% high and 2% for 50 bond lengths, and 1% high and 13% for 53 coordination numbers. No formation energy or thermal conductivity was compared.", "properties": {"density": {"bar": "met", "least_change_taken_as_resolved": "12%"}, "Young's modulus": {"bar": "missed, with an error in a change of 21% (23% among films), against a bar of 11% and 64% for predicting no change", "least_change_taken_as_resolved": "26%"}, "refractive index": {"bar": "missed, with an error in a change of 4.1% among films, against a bar of 3.5% and 19% for predicting no change", "least_change_taken_as_resolved": "7%"}, "dielectric constant κ": {"bar": "missed, with an error in a change of 37% (45% among films), against a bar of 15% and 90% for predicting no change", "least_change_taken_as_resolved": "57%"}, "Tauc gap": {"bar": "missed, with an error in a change of 23%, against a bar of 9% and 39% for predicting no change", "least_change_taken_as_resolved": "26%"}, "mean bond length": {"bar": "missed, with an error in a change of 2.7% among films, against a bar of 2% and 22% for predicting no change", "least_change_taken_as_resolved": "4%"}, "mean coordination number": {"bar": "missed, with an error in a change of 13% (15% among films), against a bar of 10% and 69% for predicting no change", "least_change_taken_as_resolved": "17%"}}}, "atoms_in_the_cell": {"Al": 6, "Mg": 4, "O": 63, "Si": 25}, "density_g_per_cm3": 2.347, "youngs_modulus_gpa": 64.679, "mean_coordination": 4.057, "mean_bond_length_angstrom": 1.692, "formation_energy_ev_per_atom": -2.984, "static_dielectric_constant": 4.849, "refractive_index": 1.497, "tauc_gap_ev": 6.751, "bulk_modulus_gpa": 39.018, "shear_modulus_gpa": 26.427, "electronic_dielectric_constant": 2.215, "hse06_gap_between_levels_at_gamma_ev": 5.774, "failures": [], "structure_from_the_learned_potential": {"cubic_cell_side_angstrom": 11.175, "positions_angstrom": {"Al": [[9.078, 8.388, 10.806], [7.506, 7.314, 5.976], [5.637, 8.347, 3.523], [0.672, 3.775, 2.377], [5.358, 0.306, 2.039], [8.189, 10.669, 1.159]], "Mg": [[2.227, 0.688, 6.017], [3.189, 1.712, 2.911], [4.102, 3.632, 7.177], [6.922, 0.023, 10.108]], "O": [[9.052, 1.674, 4.827], [1.774, 5.097, 5.482], [7.678, 2.86, 2.76], [9.073, 7.243, 6.665], [9.577, 7.315, 3.209], [0.354, 7.213, 4.848], [7.364, 1.908, 9.738], [3.829, 3.874, 0.647], [7.562, 11.009, 5.954], [7.87, 7.363, 0.422], [5.213, 6.674, 3.729], [0.133, 8.321, 7.334], [9.168, 0.843, 1.635], [5.156, 1.983, 2.686], [2.901, 5.354, 7.859], [6.812, 5.765, 5.701], [2.435, 7.497, 6.349], [7.393, 8.201, 4.356], [4.623, 5.153, 9.749], [0.137, 3.099, 5.327], [0.903, 7.55, 2.308], [2.06, 5.124, 10.333], [1.937, 3.168, 3.513], [8.326, 9.555, 2.41], [5.635, 10.718, 3.595], [8.981, 9.689, 7.712], [4.198, 0.697, 8.813], [10.388, 2.692, 2.856], [3.163, 0.336, 4.303], [7.977, 4.08, 9.155], [0.072, 5.231, 2.996], [9.78, 9.588, 4.583], [4.106, 9.781, 10.771], [2.131, 0.322, 10.49], [5.789, 8.504, 1.772], [8.327, 10.012, 10.72], [5.74, 7.968, 10.264], [1.157, 9.668, 5.328], [8.113, 2.148, 7.168], [0.245, 0.68, 4.553], [6.694, 8.601, 6.846], [2.653, 2.685, 9.682], [4.523, 11.004, 6.296], [1.934, 9.395, 0.838], [5.504, 6.076, 0.87], [1.785, 0.816, 7.854], [6.396, 3.769, 0.142], [6.52, 2.025, 4.989], [6.582, 0.231, 0.861], [3.628, 0.283, 1.505], [10.502, 8.775, 0.579], [4.284, 5.35, 5.858], [5.748, 3.097, 7.821], [4.309, 9.243, 8.278], [2.766, 2.705, 5.993], [8.941, 3.214, 0.506], [5.599, 4.16, 3.928], [9.602, 7.72, 9.299], [1.294, 3.247, 0.862], [6.447, 10.754, 8.233], [4.31, 8.94, 4.575], [3.195, 7.411, 9.649], [0.364, 10.074, 2.701]], "Si": [[5.115, 4.742, 0.093], [6.266, 2.764, 3.567], [8.778, 8.671, 3.61], [7.749, 3.316, 10.588], [7.776, 1.406, 5.774], [3.179, 5.832, 9.411], [0.561, 8.93, 1.53], [4.346, 8.558, 9.748], [11.104, 6.782, 3.343], [10.525, 2.028, 4.432], [4.405, 10.523, 4.673], [2.61, 1.111, 9.155], [7.213, 2.864, 8.3], [2.847, 5.961, 6.322], [0.049, 10.239, 4.25], [2.912, 10.544, 0.353], [9.728, 8.183, 7.793], [1.709, 3.533, 5.122], [2.423, 3.668, 10.977], [4.816, 10.71, 7.859], [5.547, 5.548, 4.755], [7.492, 9.932, 7.168], [6.292, 7.508, 0.599], [8.957, 2.366, 1.91], [0.977, 8.158, 5.984]]}}, "structure_relaxed_by_dft": {"cubic_cell_side_angstrom": 11.169, "positions_angstrom": {"Al": [[9.079, 8.372, 10.813], [7.494, 7.318, 5.97], [5.63, 8.366, 3.517], [0.671, 3.777, 2.377], [5.354, 0.302, 2.031], [8.19, 10.668, 1.161]], "Mg": [[2.214, 0.698, 6.002], [3.188, 1.718, 2.9], [4.104, 3.628, 7.155], [6.925, 0.017, 10.107]], "O": [[9.051, 1.663, 4.822], [1.785, 5.101, 5.467], [7.678, 2.867, 2.761], [9.059, 7.251, 6.661], [9.568, 7.316, 3.227], [0.343, 7.208, 4.87], [7.362, 1.904, 9.734], [3.815, 3.862, 0.648], [7.554, 11.0, 5.953], [7.869, 7.347, 0.429], [5.219, 6.689, 3.718], [0.132, 8.329, 7.337], [9.163, 0.85, 1.633], [5.156, 1.97, 2.683], [2.914, 5.346, 7.846], [6.819, 5.767, 5.679], [2.443, 7.502, 6.352], [7.379, 8.218, 4.362], [4.622, 5.14, 9.745], [0.135, 3.103, 5.336], [0.912, 7.543, 2.339], [2.053, 5.118, 10.319], [1.929, 3.164, 3.511], [8.333, 9.559, 2.413], [5.633, 10.684, 3.578], [8.974, 9.684, 7.718], [4.187, 0.698, 8.807], [10.382, 2.698, 2.857], [3.165, 0.347, 4.298], [7.958, 4.088, 9.151], [0.061, 5.221, 3.015], [9.777, 9.59, 4.597], [4.108, 9.773, 10.756], [2.121, 0.306, 10.478], [5.784, 8.509, 1.763], [8.324, 9.992, 10.723], [5.747, 7.959, 10.249], [1.164, 9.666, 5.326], [8.109, 2.152, 7.159], [0.256, 0.689, 4.541], [6.683, 8.596, 6.853], [2.641, 2.671, 9.677], [4.543, 11.002, 6.287], [1.946, 9.379, 0.853], [5.494, 6.071, 0.871], [1.776, 0.793, 7.838], [6.387, 3.756, 0.15], [6.512, 2.018, 4.978], [6.586, 0.236, 0.861], [3.629, 0.28, 1.497], [10.507, 8.747, 0.585], [4.292, 5.356, 5.843], [5.738, 3.08, 7.813], [4.316, 9.241, 8.265], [2.764, 2.704, 5.992], [8.943, 3.224, 0.504], [5.591, 4.161, 3.914], [9.595, 7.707, 9.299], [1.279, 3.241, 0.86], [6.447, 10.757, 8.235], [4.292, 8.934, 4.575], [3.2, 7.404, 9.632], [0.355, 10.065, 2.7]], "Si": [[5.104, 4.73, 0.099], [6.261, 2.765, 3.558], [8.772, 8.678, 3.62], [7.743, 3.318, 10.583], [7.77, 1.405, 5.765], [3.179, 5.82, 9.401], [0.572, 8.912, 1.54], [4.35, 8.549, 9.732], [11.094, 6.772, 3.364], [10.52, 2.036, 4.431], [4.4, 10.519, 4.67], [2.593, 1.102, 9.143], [7.207, 2.863, 8.294], [2.855, 5.965, 6.312], [0.052, 10.24, 4.253], [2.91, 10.532, 0.348], [9.723, 8.181, 7.795], [1.706, 3.536, 5.121], [2.407, 3.658, 10.965], [4.816, 10.714, 7.851], [5.548, 5.552, 4.736], [7.485, 9.929, 7.17], [6.287, 7.5, 0.598], [8.957, 2.375, 1.909], [0.983, 8.16, 5.991]]}}, "run_times": ["melt and quench on the learned potential PET-MAD-S 1.6 (with VASP's single points, to correct its pressure), 6 runs (96 to 104 atoms): 6,403 to 7,622 s each on 4 vCPUs (AMD EPYC).", "r²SCAN+rVV10 relaxation in VASP, 6 runs (96 to 104 atoms): 242 to 549 s each on 16 vCPUs (AMD EPYC, Intel Xeon).", "r²SCAN response to a field in VASP, 4 runs (96 to 101 atoms): 902 to 1,183 s each on 16 vCPUs (AMD EPYC, Intel Xeon).", "r²SCAN+rVV10 force constants in VASP, 4 runs (96 to 101 atoms): 446 to 744 s each on 16 vCPUs (AMD EPYC, Intel Xeon).", "r²SCAN+rVV10 elastic constants in VASP, 6 runs (96 to 104 atoms): 562 to 980 s each on 16 vCPUs (AMD EPYC, Intel Xeon).", "HSE06 levels in VASP, 4 runs (96 to 101 atoms): 118 to 151 s each on 16 vCPUs (AMD EPYC, Intel Xeon).", "r²SCAN optical spectrum in VASP, 4 runs (96 to 101 atoms): 521 to 607 s each on 16 vCPUs (AMD EPYC, Intel Xeon).", "r²SCAN response to a field in VASP (again, by damped steps, as the Born charges had missed their sum rule), 3 runs (96 to 101 atoms): 1,537 to 2,163 s each on 16 vCPUs (AMD EPYC, Intel Xeon)."]}